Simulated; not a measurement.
{"material": "amorphous SrTiO₃", "defect": "holes trapped by the film itself, singly and as a closed-shell pair", "method": "These results are calculated by density functional theory, in the hybrid HSE06 unless a key names another functional. The film is modelled by 6 periodic cells, with no surface, which were chosen from 8 for a low energy and a wide gap. First the learned potential PET-MAD-S 1.6 quenched them from the melt at about 60 K/ps, with springs to keep hot anions from pairing. r²SCAN then aged each by keeping whichever of over 100 local disturbances lowered it, and r²SCAN+rVV10 relaxed it to zero stress. Plain r²SCAN then relaxed its atoms once more. Each site is one cell, with the deepest trap that was found in it at each charge. A pair can lie elsewhere than a single carrier, or switch several bonds, so U needn't be one trap's. Our plane-wave PAW DFT code relaxed each charge at fixed volume and spin, first in r²SCAN (500 eV) from distorted starts and from the neighbouring charges' structures, and then in HSE06 (450 eV) from the best of those, at Γ. Spin–orbit coupling and zero-point motion are left out. Charged cells have Kumagai and Oba's correction, and vertical levels that of Gake et al., both in our own code, with the film's dielectric constants from perturbation theory in r²SCAN, at Γ in one to three of its cells.", "known_error": "In our tests, mostly on vacancies, H and main-group guests in oxides and nitrides, a site's thermodynamic level in HSE06 moved by 0.05 eV in VASP at the same structures (root mean square), by 0.2 in a cell four times as large, and by 0.2 with 60% more starts, which moved a mean of six sites by 0.1. Most hardly moved, and a few by 1 eV or more. Those starts moved HSE06's vertical levels by 0.4 eV, and formation energies in both HSE06 and r²SCAN by 0.2, apart from two sites in Si₃N₄. Where we compared them, HSE06's gaps of such cells lay from about 1.5 eV under measured ones (SiO₂ and AlN) to about 1 over (Nb₂O₅), so whether a level near an edge is in a real film's gap isn't settled.", "check_against_measurements": "In HSE06, eleven vertical levels in amorphous oxides were 0.9 eV from measured absorption, photoemission and detrapping energies (root mean square), which misses our bar of 0.6, though an absorption also has the attraction that these leave out. The error in a change was 1.2 eV, against 2.1 for predicting none. HSE06's thermodynamic levels in two silicate glasses failed against redox potentials in melts: under 80% of pairs were in order, and changes were worse than predicting none. A melt compensates each charge and these cells don't, and the errors follow the defect's charge, by about 1 eV for each unit.", "definitions": "A level is the Fermi level at which two relaxed charges are equal in energy, whatever barrier lies between them. A vertical level keeps the atoms of its first charge, and has no attraction between electron and hole. Each method's edges are its own highest filled and lowest empty levels of the same cell with nothing added. They can be tail states, and they and the film's own traps can lie on the miscoordinated atoms that a fast quench leaves. U is the level at which a charge gains an electron less that at which it loses one. A carrier counts as spread if under about half of it lies in a sphere of 15 atoms' volume. So small a cell can't hold a shallow, hydrogen-like state. A state with no unpaired electron is spin-restricted. Each method has its own state of each charge, which is the lowest that it found, except that one with a spread carrier has to be 0.7 eV lower to count. Charges that weren't tried can be lower, as the film itself can trap further carriers. A bond is any contact within 0.45 Å of the covalent radii's sum that no third atom bridges at over 80°.", "charges_tried": ["+2", "+1", "0"], "sites": 6, "levels": [{"charges": "+2/+1", "above_valence_edge_in_hse06_ev": {"mean": 1.62, "standard_deviation": 0.33, "sites": 6}, "below_conduction_edge_in_hse06_ev": {"mean": 3.19, "standard_deviation": 0.24, "sites": 6}, "above_valence_edge_by_site_in_hse06_ev": [1.58, 1.66, 1.48, 1.8, 2.09, 1.11], "above_valence_edge_in_r2scan_ev": {"mean": 0.67, "standard_deviation": 0.34, "sites": 6}}, {"charges": "+1/0", "above_valence_edge_in_hse06_ev": {"mean": 0.97, "standard_deviation": 0.1, "sites": 6}, "below_conduction_edge_in_hse06_ev": {"mean": 3.84, "standard_deviation": 0.19, "sites": 6}, "above_valence_edge_by_site_in_hse06_ev": [1.01, 0.94, 1.0, 1.12, 0.9, 0.85], "above_valence_edge_in_r2scan_ev": {"mean": 0.26, "standard_deviation": 0.13, "sites": 6}}, {"charges": "+2/0", "above_valence_edge_in_hse06_ev": {"mean": 1.29, "standard_deviation": 0.18, "sites": 6}, "below_conduction_edge_in_hse06_ev": {"mean": 3.51, "standard_deviation": 0.15, "sites": 6}, "above_valence_edge_by_site_in_hse06_ev": [1.29, 1.3, 1.24, 1.46, 1.49, 0.98], "above_valence_edge_in_r2scan_ev": {"mean": 0.47, "standard_deviation": 0.22, "sites": 6}}], "vertical_levels": [{"from_charge": "+1", "to_charge": "0", "above_valence_edge_in_hse06_ev": {"mean": 2.74, "standard_deviation": 0.37, "sites": 6}, "below_conduction_edge_in_hse06_ev": {"mean": 2.06, "standard_deviation": 0.34, "sites": 6}, "above_valence_edge_by_site_in_hse06_ev": [2.66, 2.44, 2.63, 3.0, 3.36, 2.39]}], "u_by_charge_in_hse06_ev": {"+1": {"mean": -0.65, "standard_deviation": 0.31, "sites": 6}}, "states_in_hse06": [{"charge": "+2", "sites_by_where_its_carriers_lie": {"bound": 6}, "sites_where_it_is_the_lowest_of_the_charges_tried_somewhere_in_the_gap": 6, "sites_by_unpaired_electrons": {"0": 6}, "sites_with_a_new_bond_between_anions": {"O–O": 6}}, {"charge": "+1", "sites_by_where_its_carriers_lie": {"bound": 6}, "sites_where_it_is_the_lowest_of_the_charges_tried_somewhere_in_the_gap": 0, "sites_by_unpaired_electrons": {"1": 6}, "sites_by_element_with_most_spin": {"O": 6}}, {"charge": "0", "sites_where_it_is_the_lowest_of_the_charges_tried_somewhere_in_the_gap": 6, "sites_by_unpaired_electrons": {"0": 6}}], "film": {"cells": 6, "atoms_in_a_cell": {"O": 63, "Sr": 21, "Ti": 21}, "atoms_of_all_its_cells_by_number_of_bonds_in_r2scan": {"O": {"2": 2, "3": 56, "4": 251, "5": 65, "6": 4}, "Sr": {"4": 1, "5": 1, "6": 40, "7": 49, "8": 28, "9": 6, "11": 1}, "Ti": {"4": 16, "5": 76, "6": 34}}, "density_in_r2scan_rvv10_g_per_cm3": 4.22, "static_dielectric_constant_in_r2scan": 15.33, "electronic_dielectric_constant_in_r2scan": 3.77, "gap_in_hse06_ev": 4.81, "gap_in_r2scan_ev": 3.46}, "run_times": ["a batch of r²SCAN relaxations in our DFT code, 66 runs (105 atoms): 13 to 600 s each on 16 vCPUs (AMD EPYC, Intel Xeon).", "a batch of HSE06 relaxations in our DFT code, 38 runs (105 atoms): 52 to 2,234 s each on 16 vCPUs (AMD EPYC).", "a batch of HSE06 single points in our DFT code, 6 runs (105 atoms): 41 to 60 s each on 16 vCPUs (AMD EPYC)."]}